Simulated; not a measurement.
{"formula": "C13H11F6N4P", "space_group": "P2_1/m", "property": "relaxed structure and formation energy", "method": {"name": "r²SCAN+rVV10", "program": "dft", "known_error": "On molecular and organic crystals with hydrogen in our tests, none with a Hubbard U, it put 14 formation energies 0.1 eV per atom below their measured enthalpies, and made volumes 5% too small, on average. Its competing phases and elements may have used any of our builds. Put on one zero, their energies agreed within 0.13 meV per atom in nine of ten, but about one magnetic run in fifty ended in another state."}, "notes": ["The hull is built from a list of measured and predicted phases of these elements, in the same method. Most of those were relaxed by a learned potential and then loosely by DFT, which in a few left the potential's cell as it was.", "The formation energy leaves out zero-point energy, which matters with so much hydrogen.", "The cohesive energy is relative to free atoms, and not to free molecules.", "An organic compound can lie far above the hull and still keep, since its bonds change only over high barriers.", "The groups are judged by their atoms' distances, and leave out bonds to metals.", "A label such as C1 counts that element's sites, in the structure's order.", "The formation energy is relative to graphite, H₂ molecules, black P (measured enthalpies usually start from red P or else from white P, which lies higher), N₂ molecules and F₂ molecules.", "Our list of phases has no other structure of this formula, so none was compared.", "In a crystal of molecules, the gap in r²SCAN+rVV10 was typically 35 to 45% narrower than by G₀W₀ in our tests."], "values": {"formation_energy_eV_per_atom": -0.592, "energy_above_hull_meV_per_atom": 213, "cohesive_energy_eV_per_atom": 4.99, "band_gap_eV": 3.6, "gap_is_direct": false, "least_direct_gap_eV": 3.62, "density_g_per_cm3": 1.83, "volume_Å3_per_atom": 9.52, "magnetic_order": "none", "covalent_groups_of_non_metals_per_formula_unit": {"C13H11N4": 1, "PF6": 1}, "dimensions_of_bonding": 0, "is_polar": false, "nearest_neighbours_Å": {"C–H": 1.07, "C–N": 1.32, "P–F": 1.61}, "neighbours": {"C1": "1 H at 1.08 Å and 2 N at 1.34 Å (N–C–N 108°)", "C2": "2 N at 1.32 and 1.43 Å and 1 C at 1.39 Å", "C3 and C5": "1 H at 1.07 to 1.08 Å, 1 N at 1.33 to 1.38 Å and 1 C at 1.35 to 1.39 Å (N–C–C 107 to 123°)", "C4, C6 and C7": "1 H at 1.08 Å and 2 C at 1.39 Å (C–C–C 117 to 119°)", "H1, H2, H3, H4, H5 and H6": "1 C at 1.07 to 1.08 Å", "P": "6 F (1 at 1.61 and 5 at 1.62 Å)", "N1": "3 C (1 at 1.34, 1 at 1.38 and 1 at 1.43 Å)", "N2": "2 C at 1.32 and 1.33 Å (117° apart)", "F1, F2, F3 and F4": "1 P at 1.61 to 1.62 Å"}, "lowest_mixture_of_other_formulas": [{"formula": "C", "share_of_atoms": 0.371}, {"formula": "NH4F", "space_group": "P-43m", "share_of_atoms": 0.362, "formation_energy_eV_per_atom": -0.962, "structure_is_from": "our own calculations"}, {"formula": "PNH3F5", "space_group": "P2_1/c", "share_of_atoms": 0.222, "formation_energy_eV_per_atom": -1.989, "structure_is_from": "the Materials Project"}, {"formula": "PN2H", "space_group": "P2_12_12_1", "share_of_atoms": 0.025, "formation_energy_eV_per_atom": -0.521, "structure_is_from": "the Materials Project"}, {"formula": "N2", "space_group": "P4_2/mnm", "share_of_atoms": 0.019, "formation_energy_eV_per_atom": -0.047, "structure_is_from": "the Materials Project"}], "energy_above_that_mixture_meV_per_atom": 213}, "structure": {"cell": {"a": 6.145, "b": 16.186, "c": 6.897, "beta": 103.63}, "sites": [["C", "2e", 0.078, 0.25, 0.2594], ["C", "4f", 0.0303, 0.099, 0.2824], ["C", "4f", 0.0953, 0.0327, 0.7523], ["C", "4f", 0.1084, 0.5613, 0.2205], ["C", "4f", 0.1928, 0.7082, 0.601], ["C", "4f", 0.2428, 0.0778, 0.2633], ["C", "4f", 0.2804, 0.5049, 0.2294], ["H", "2e", 0.2084, 0.25, 0.1787], ["H", "4f", 0.1305, 0.6263, 0.1932], ["H", "4f", 0.2317, 0.0755, 0.7555], ["H", "4f", 0.2912, 0.6642, 0.5425], ["H", "4f", 0.3736, 0.1231, 0.2727], ["H", "4f", 0.4425, 0.5243, 0.2103], ["P", "2e", 0.4545, 0.25, 0.8167], ["N", "4f", 0.0232, 0.6833, 0.6882], ["N", "4f", 0.1364, 0.5467, 0.7227], ["F", "2e", 0.1847, 0.25, 0.7737], ["F", "2e", 0.7248, 0.25, 0.8599], ["F", "4f", 0.4435, 0.1794, 0.6475], ["F", "4f", 0.4658, 0.1791, 0.9839]], "relaxed_in": "r²SCAN+rVV10", "before_relaxation": {"source": "a measured one from the Crystallography Open Database", "space_group": "P2_1/m", "cell": {"a": 6.217, "b": 16.445, "c": 7.08, "beta": 102.84}, "sites": [["C", "2e", 0.0674, 0.25, 0.2489], ["C", "4f", 0.0269, 0.1007, 0.2764], ["C", "4f", 0.0923, 0.0296, 0.7504], ["C", "4f", 0.1085, 0.557, 0.2226], ["C", "4f", 0.1906, 0.7092, 0.6021], ["C", "4f", 0.2362, 0.0805, 0.256], ["C", "4f", 0.2755, 0.5011, 0.2265], ["H", "2e", 0.1832, 0.25, 0.1811], ["H", "4f", 0.1315, 0.6131, 0.2019], ["H", "4f", 0.2053, 0.0684, 0.7503], ["H", "4f", 0.2845, 0.6749, 0.5483], ["H", "4f", 0.3478, 0.1205, 0.2619], ["H", "4f", 0.4157, 0.5184, 0.2092], ["P", "2e", 0.452, 0.25, 0.8126], ["N", "4f", 0.0278, 0.6843, 0.6954], ["N", "4f", 0.1367, 0.5491, 0.7243], ["F", "2e", 0.1903, 0.25, 0.7813], ["F", "2e", 0.7135, 0.25, 0.8446], ["F", "4f", 0.4356, 0.1812, 0.6504], ["F", "4f", 0.4683, 0.1811, 0.9744]]}}, "measured": ["Measured at 123 K: a = 6.217 Å, b = 16.445 Å, c = 7.080 Å and β = 102.84° (Markovits et al., Catal. Sci. Technol., 2014; COD 1517513). The relaxed volume is 5.5% smaller. In the measured cell, the relaxed fractional coordinates put every atom but H within 0.12 Å of its measured place, and every H within 0.23 Å. A measured place of H is often rough, above all where it was found with X-rays, which hardly see H and put it too near the atom that it is bonded to."], "notes_on_the_results": {"notes": ["DFT reaches this structure both by itself and after a learned potential has taken the relaxation's first steps. No distortion of lower symmetry was looked for, except any that an order of spins or orbitals brings, so the crystal may be unstable against one.", "Its volume ends 6% smaller than in the measured structure from which it began. The calculation leaves out thermal and zero-point expansion.", "The strongest bonds, judged by their lengths, form separate C₁₃H₁₁N₄ and PF₆ groups, and the shortest contact between those is H–H at 2.13 Å. That joins two of one kind of part, and not parts of different kinds. Between atoms other than H it is F–F at 3.02 Å.", "The NH₄F in the mixture lies 11 meV per atom below a measured form, which is in space group P6_3mc (COD 2107259).", "No moments survive from a start with parallel spins.", "The band gap is indirect, from Γ to a point near k = (0.33, 0, −0.53). The least direct gap lies at the zone-boundary point k = (0.5, 0, 0). Here k is in the reciprocal axes of the conventional cell."]}, "run_times": {"relaxation_and_ground_state": ["The learned potential PET-MAD, first guess at the structure, which DFT may not use (70 atoms): 34 s on 4 vCPUs (AMD EPYC).", "r²SCAN+rVV10 single point, 2 runs (70 atoms, 16 k-points, spin-polarised): 15 to 17 s each on 16 vCPUs (AMD EPYC).", "r²SCAN+rVV10 relaxation, 3 runs (70 atoms): from 35 s (16 k-points, 15 steps) to 40 s (10 k-points, 12 steps) on 16 vCPUs, summing to 1.9 min.", "r²SCAN+rVV10 single point with band energies, 2 runs (70 atoms, 16 k-points): 17 s (bands at 31 k-points) and 22 s (bands at 49 k-points) on 16 vCPUs (AMD EPYC).", "Together these used 52 vCPU-minutes."]}}